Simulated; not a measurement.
{"formula": "TiO2", "space_group": "Pbca", "property": "point defect", "of": {"defect": "Ga on Ti's site"}, "method": {"name": "HSE06 supercell at one k-point, with the atoms held where r²SCAN left them after a search in PBEsol, and corrected for its size", "program": "VASP 6.6.1, with our DFT code for the band gap and the permittivities, and pydefect 0.10.1 for the correction", "known_error": "Only two deep acceptors' levels were checked, which were 0.06 and 0.13 eV deeper than measured."}, "notes": ["Charges from +3 to −1 were calculated, in a supercell of 96 atoms whose images lie 10.7 Å apart. There, at one mean-value k-point, away from Γ, VASP relaxed 15 defect structures with PBEsol, and then, with r²SCAN, the best at each charge that the defect held. A relaxation stops, often at its first step in the second functional, once it is predicted to gain under 4 meV more in the first or 8 meV in the second, and that gain is counted. One that runs out of steps may have up to 50 meV left. The size correction (after Kumagai and Oba) uses a static permittivity of 51 to 78 by axis.", "Only the nearest neighbours are listed, so longer bonds may be left out.", "In such a compound of Ti, HSE06's gap may be too wide as well as too narrow, and the levels' depths err with it.", "The remaining notes are on the crystal's structure and ground state.", "The gap in r²SCAN is typically 20 to 30% too narrow, by our tests."], "caution": "Some of these results are doubtful; see the notes after them.", "structure": {"cell": {"a": 5.135, "b": 9.189, "c": 5.454}, "sites": [["Ti", "8c", 0.1382, 0.129, 0.0944], ["O", "8c", 0.0353, 0.7302, 0.11], ["O", "8c", 0.1829, 0.5103, 0.3511]], "relaxed_in": "r²SCAN", "starting_structure": "a measured one from the Crystallography Open Database"}, "values": {"host_band_gap_eV": 3.87, "stable_charges": null, "transition_levels": [{"charges": "+2/-1", "above_valence_band_eV": null, "below_conduction_band_eV": null}]}, "ground_state": {"method": "r²SCAN", "program": "our DFT code", "energy_above_hull_meV_per_atom": 0, "magnetic_order": "none"}, "notes_on_the_results": {"notes": ["VASP then ran HSE06 on four of the defect's structures and on the perfect cell, with the atoms held. Those are the states that were stable in r²SCAN or might become so, and the hybrid hasn't tested any other charge. The valence-band top is the perfect cell's highest level, moved by r²SCAN's step from its k-point to the true top, and the gap of 3.9 eV is HSE06's by our DFT code.", "The study in r²SCAN has these doubts. The closed shell at a charge of +1 came out unstable beside a stable open one, from whose structure it wasn't started. So a lower form or spin of it may have been missed, and its energy and levels aren't settled. The hybrid ran only on its structures, so a level beside a charge of +1 isn't settled here either.", "As the Fermi level rises through the gap, the defect's charge seems to go from +2 to −1. (+2/−1) isn't settled, and came out 0.99 eV above the valence-band top and 2.88 eV below the conduction-band bottom. It takes more than one electron at once (negative U), and there the charge +1 lies 0.26 eV higher and 0 lies 0.30 eV higher.", "Counting from the valence-band top, the study from r²SCAN's energies, in the same gap, has (+2/−1) at 0.78 eV. Not all of that study's levels are settled.", "At a charge of −1, it has 6 O at 1.94 to 2.01 Å, where Ti had 6 O at 1.86 to 2.06 Å. At a charge of +2, with one unpaired electron and 86% of the atoms' spin on two O, it has 5 O at 1.79 to 2.07 Å, where Ti had 6 O at 1.86 to 2.06 Å (of which 1 O is now 2.67 Å away), and lies 0.6 Å off the site, and one O atom has moved 1.3 Å off its site.", "At a charge of +2, HSE06 leaves a force of 2.2 eV/Å, net of any in the perfect cell, on an atom, so that state might gain up to some tenths of an eV by relaxing.", "Another form of this crystal is 5 meV per atom lower, so this one may be unstable to a distortion that this supercell can't hold."]}, "run_times": {"this_property": ["Our DFT code, r²SCAN single point (24 atoms, 36 k-points): 10 s on 4 vCPUs (AMD EPYC).", "Our DFT code, HSE06 single point with band energies (24 atoms, 54 k-points, bands at 1 k-point): 77 s on 16 vCPUs (AMD EPYC).", "Our DFT code, r²SCAN single point with band energies (24 atoms, 72 k-points, bands at 4 k-points): 15 s on 4 vCPUs (AMD EPYC).", "Our DFT code, r²SCAN DFPT Γ-point phonons, permittivity and Born charges with their ground state (24 atoms, 72 k-points, further k-points of its own for the field's response): 79 s on 16 vCPUs (AMD EPYC).", "pydefect, finite-size charge corrections, 28 runs: 1 to 3 s each on 4 vCPUs, summing to 65 s.", "Its runs, timed or not, include those on the perfect crystal, and the semilocal search for the defect's structures."]}}